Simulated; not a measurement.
{"formula": "LiIn2CrBr6", "space_group": "P2_1/c", "property": "relaxed structure and formation energy", "method": {"name": "r²SCAN+U+rVV10 (U = 1 eV on Cr)", "program": "dft", "known_error": "On oxides and halides with a U in our tests, it missed measured formation enthalpies by 0.03 eV per atom and volumes by 2% on average. Its competing phases and elements may have used any of our builds. Put on one zero, their energies agreed within 0.13 meV per atom in nine of ten, but about one magnetic run in fifty ended in another state."}, "notes": ["A learned potential took the relaxation's first steps, and DFT finished it. No distortion of lower symmetry was looked for, except any that an order of spins or orbitals brings, so the crystal may be unstable against one.", "The hull is built from a list of measured and predicted phases of these elements, in the same method. Most of those were relaxed by a learned potential and then loosely by DFT, which in a few left the potential's cell as it was.", "The energies of the metals with a U, and of O₂, F₂ and Cl₂, each have a shift that is fitted to measured formation enthalpies.", "A label such as Br1 counts that element's sites, in the structure's order.", "The formation energy is relative to bcc Li, fcc In, Cr's fitted energy and solid Br₂.", "Our list of phases has no other structure of this formula, so none was compared.", "In our tests on five chlorides and bromides, the gap in r²SCAN with a U was up to 1.5 eV too narrow.", "r²SCAN+U+rVV10 can choose the wrong magnetic order, or give one to a crystal that really has none."], "caution": "Some of these results are doubtful; see the notes after them.", "values": {"formation_energy_eV_per_atom": -1.006, "energy_above_hull_meV_per_atom": 56, "band_gap_eV": 0.77, "gap_is_direct": false, "least_direct_gap_eV": 0.91, "density_g_per_cm3": 4.69, "volume_Å3_per_atom": 27.18, "magnetic_order": "ferromagnetic", "kind_of_order_is_decided_in_this_method": false, "net_moment_μB_per_formula_unit": 3.0, "dimensions_of_bonding": 3, "is_polar": false, "nearest_neighbours_Å": {"Cr–Br": 2.52, "Li–Br": 2.68, "In–Br": 3.29}, "neighbours": {"Li": "6 Br (2 at 2.68, 2 at 2.69 and 2 at 2.77 Å) [LiBr₆ octahedron]", "In": "10 Br at 3.29 to 4.02 Å [2 more Br at 4.38 to 4.45 Å]", "Cr": "6 Br at 2.52 Å [CrBr₆ octahedron]", "Br1": "1 Cr at 2.52 Å, 1 Li at 2.69 Å and 3 In (1 at 3.30, 1 at 3.46 and 1 at 3.54 Å)", "Br2": "1 Cr at 2.52 Å, 1 Li at 2.68 Å and 3 In (1 at 3.33, 1 at 3.42 and 1 at 3.62 Å)", "Br3": "1 Cr at 2.52 Å, 1 Li at 2.77 Å and 4 In (2 at 3.29 to 3.30 and 2 at 3.91 to 4.02 Å)"}, "lowest_mixture_of_other_formulas": [{"formula": "In7Br9", "space_group": "Pa-3", "share_of_atoms": 0.4, "formation_energy_eV_per_atom": -0.812, "structure_is_from": "the Materials Project"}, {"formula": "CrBr2", "space_group": "C2/m", "share_of_atoms": 0.3, "formation_energy_eV_per_atom": -0.964, "structure_is_from": "the Materials Project"}, {"formula": "LiBr", "space_group": "Fm-3m", "share_of_atoms": 0.2, "formation_energy_eV_per_atom": -1.736, "structure_is_from": "the Materials Project"}, {"formula": "InBr3", "space_group": "C2/m", "share_of_atoms": 0.1, "formation_energy_eV_per_atom": -1.007, "structure_is_from": "the Materials Project"}], "energy_above_that_mixture_meV_per_atom": 56}, "structure": {"cell": {"a": 7.159, "b": 7.251, "c": 12.624, "beta": 123.97}, "sites": [["Li", "2a", 0, 0, 0], ["In", "4e", 0.239, 0.0529, 0.75], ["Cr", "2d", 0.5, 0, 0.5], ["Br", "4e", 0.186, 0.1966, 0.4729], ["Br", "4e", 0.2831, 0.7128, 0.4783], ["Br", "4e", 0.316, -0.0028, 0.2615]], "relaxed_in": "r²SCAN+U+rVV10 (U = 1 eV on Cr)", "before_relaxation": {"source": "a calculated one from the Alexandria database", "space_group": "P2_1/c", "cell": {"a": 7.31, "b": 7.48, "c": 12.743, "beta": 124.69}, "sites": [["Li", "2a", 0, 0, 0], ["In", "4e", 0.2344, 0.0643, 0.7501], ["Cr", "2d", 0.5, 0, 0.5], ["Br", "4e", 0.1868, 0.1951, 0.4668], ["Br", "4e", 0.2765, 0.7209, 0.47], ["Br", "4e", 0.3284, 0.0032, 0.2621]]}}, "notes_on_the_results": {"notes": ["Through its 6 Br, Li shares faces with 4 In, edges with 4 In, and corners with 6 Cr. Through its 10 Br, In shares faces with 2 Li, 2 In and 2 Cr, edges with 2 Li, 4 In and 2 Cr, and corners with 8 In. Through its 6 Br, Cr shares faces with 4 In, edges with 4 In, and corners with 6 Li.", "The magnetic order is undecided, since the lowest states are too close to rank with confidence. The spins lie 7.2 Å or more apart and hardly couple, so they would be paramagnetic at all but the lowest temperatures.", "The gap depends on the order: in r²SCAN+U+rVV10 and on the same k-points, another state, with opposed spins and no net moment, has a gap that is 0.21 eV wider.", "Occupations of the d shells' natural orbitals, out of 1 for each spin, with U = 1 eV on Cr: Cr, majority 0.99 × 3, 0.42 × 2 and minority 0.25 × 2, 0.08 × 3.", "The band gap is indirect, from a point near k = (0, 0.39, 0) to Γ. Both edges of the gap belong to the majority spin. The least direct gap within one spin lies at Γ. Here k is in the reciprocal axes of the conventional cell."]}, "run_times": {"relaxation_and_ground_state": ["The learned potential PET-OMat, first guess at the structure, which DFT may not use (20 atoms): 11 s on 4 vCPUs (AMD EPYC).", "r²SCAN+U+rVV10 single point, 12 runs (spin-polarised): from 8 s (20 atoms, 24 k-points, light settings) to 27 s (20 atoms, 96 k-points) on 16 vCPUs (Intel Xeon), summing to 3.4 min.", "r²SCAN+U+rVV10 single point (20 atoms, 24 k-points, light settings): 24 s on 4 vCPUs (Intel Xeon).", "r²SCAN+U+rVV10 relaxation, 3 runs (20 atoms, spin-polarised): from 24 s (36 k-points, 7 steps) to 30 s (72 k-points, 2 steps) on 16 vCPUs, summing to 81 s.", "r²SCAN+U+rVV10 single point with band energies, 2 runs (20 atoms, 72 k-points, spin-polarised): 31 s (bands at 14 k-points) and 51 s (bands at 92 k-points) on 16 vCPUs (Intel Xeon).", "Together these used 1.7 vCPU-hours."]}}